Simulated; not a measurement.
{"step": "AlI* → Al* + I*", "covered_by": "F*, 14 in the cell, or 13.8 a nm²", "face": "RhAl(110)", "about": "Part of a network of reactions for the thermal atomic layer deposition of RhAl on itself. The slab was cut from the crystal at rev-vdW-DF2's lattice (a = 2.990 Å), and is 6.4 Å thick, with its lowest 50% of atoms held and Al and Rh outermost. In rev-vdW-DF2 it had the lowest surface energy of 8 endings of 5 low-index faces that aren't polar, each in its smallest cell, at chemical potentials midway between those of the film's equilibria with its two neighbouring solids. In rev-vdW-DF2's tests of this slab with Cl, CO and an adatom, a finer k-mesh than the energies' moved an energy of adsorption by up to 0.04 eV (2.3%), a wider cell (where the site was the same) by 0.009 eV (0.5%), and more held layers by 0.06 eV (3.7%), where the percentages are of those energies' mean size.", "method": "Plane-wave PAW DFT in our DFT code. rev-vdW-DF2 made the structures and vibrations, from starts that learned potentials proposed, and r²SCAN+rVV10, optB88-vdW and RPBE are single points on those structures. optB88-vdW is close kin to rev-vdW-DF2, so their agreement shows little. RPBE has no dispersion, so it binds large fragments too weakly, to the slab and to each other. A star marks what is adsorbed. Energies are electronic, with no zero-point energy unless they say so. PET-MAD ran with D3 dispersion. The slab is Al32Rh32, with its lowest 32 atoms held, in a cell of 1.01 nm² by 25 Å, with a dipole correction. Its k-mesh is 2×2 shifted for structures and 3×3 for energies, which are extrapolated from a Gaussian smearing of 0.2 eV. Each energy had a search for lower electronic states. rev-vdW-DF2's also tested for a magnet, and the other methods have spin only where it found one. In a bond or a structure the slab's atoms are marked (s) and the layer's (l), and z is from the slab's highest atom under the layer alone. Atoms count as bonded within 1.22 times the sum of their covalent radii plus 0.1 Å, and hollows of different stacking aren't told apart. Wavenumbers are with the slab held still, so by the reduced mass the stretch of a bond to one of its atoms is too low, by up to about half where that atom is much the lighter. The layer is held still too, so the stretch of a heavy atom's bond to one of its light atoms can be several times too low. The layer's copies are spectators, and whatever the equation names is added to them. Every structure has that same count, which stay whole on the slab but are arranged anew, and its energy is taken against the layer alone, as its own search arranged it, which needn't be the lowest way. What is added can squeeze the spectators into the rest of a small cell, which can cost more than on a wide face at this coverage. Only a metal atom that is added, bare or in a complex, may bond to spectators, and not if one of its ligands is their like. Any other bond to one counts as another species, and so as another step. Whether such a layer would form, or last at a process's temperature, isn't tested here. Each reactant and product is at its lowest found, in a cell of its own with the whole layer.", "the_layer_alone_in_rev-vdW-DF2": {"copies_by_their_bonds": {"F to 2 Al": 6, "F to 1 Al and 1 Rh": 4, "F to 1 Al": 4}, "it_rebuilds_the_face": "It moves atoms of the slab by up to about 1.7 Å."}, "search": "The learned potential PET-MAD began 36 scans and 80 guesses with the bonds half made, tried tops in 64 further arrangements of the spectators, and refined the lowest.", "known_errors": ["Against 15 barriers of small molecules on Ru, Rh, Ir and NiAl, derived from measurements (three are those of functionals that match molecular beams, one of them RPBE), the mean absolute error was 0.41 eV (46% of the mean size) in rev-vdW-DF2, 0.50 (55%) in r²SCAN+rVV10, 0.35 (39%) in optB88-vdW and 0.16 (18%) in RPBE. On average rev-vdW-DF2 put the 7 from the gas 0.56 eV (77%) too low, the 5 splittings on the surface 0.29 eV (31%) too low and the 3 recombinations 0.28 eV (22%) too high. In rev-vdW-DF2, 29 differences between them of over 0.2 eV (0.87 on average) were 58% off, and 86% had the right sign. So rev-vdW-DF2 missed our pass mark (0.2 eV and 25%, with differences under 50% off and 85% right in sign). RPBE met it. Trends between faces are barely tested. No measured case had a halogen, a precursor or a large ligand, or was on Mo or a silicide.", "In all 26 whole reactions that were checked against tabulated enthalpies (of metal halides, carbonyls and RuO₄), all four methods put the way from the gaseous precursor to the film too far uphill, by a mean 1.6 to 1.9 eV a molecule (47% to 57% of the mean size). Their spread doesn't show this error, and how it's shared among the steps is unknown.", "That check is of clean faces. Among spectators only two values were checked, water's binding among O on Ru and CO's barrier to burning among O on Rh (with 0.44 of a layer, against the measured 0.5), and the mean absolute error was 0.18 eV (20% of the mean size) in rev-vdW-DF2, 0.33 (37%) in r²SCAN+rVV10, 0.18 (21%) in optB88-vdW and 0.27 (30%) in RPBE. These are too few for a pass.", "A lower arrangement may exist. A fragment that is no step's reactant has seldom had such a start.", "Of 161 random states and tops on covered faces, a search twice as long from another seed found one lower by over 0.1 eV for 29 (18%), by 1.12 eV at most, and only a higher one for 25. It found one for 1 of the 2 that had none.", "In 14 random cases with no spin in the narrower cells, VASP's r²SCAN+rVV10 gave the saddles' heights over their two ends within 0.008 eV of this program's on average (1.0% of their mean size), and 0.04 eV at worst."], "outcome": "Its barrier is unknown, which doesn't show that the step is slow. At the top that was found, a spectator had reacted or been pushed off, or an atom of the slab had left its site. That may mean that the layer leaves it no room or reacts with it, or only that the search failed.", "doubts": ["Some of these results are doubtful; see the notes after them."], "notes_on_the_results": {"doubts": ["AlI*, with the layer, moves an atom of the slab by about 1.89 Å, so it doesn't simply lie on the face as that was cut.", "In rev-vdW-DF2 1 of 4 starts of AlI* didn't stay as they were. The lowest of those moved an atom of the surface by 2.4 Å, 0.57 eV below the given state, which may be short-lived."]}, "run_times": ["a search for a fragment's layers with the learned potential PET-MAD (84 atoms): 1,673 s on 16 vCPUs (AMD EPYC).", "anneals by molecular dynamics, and relaxations with a learned potential, and not DFT (78 atoms): 96 s on one shared H100.", "relaxations with a learned potential, and not DFT (78 atoms): 2 s on one shared H100.", "rev-vdW-DF2 relaxation of a slab in our DFT code, 4 runs (78 atoms): 61 to 146 s each on 16 vCPUs (AMD EPYC).", "rev-vdW-DF2 single point on a slab in our DFT code, with a search for lower electronic states, 3 runs (78 to 80 atoms): 14 to 250 s each on 16 vCPUs (AMD EPYC).", "a search for a fragment's poses with the learned potential PET-MAD (66 atoms): 74 s on 16 vCPUs (AMD EPYC).", "a search for a step's saddles with the learned potential PET-MAD, 2 runs (66 to 80 atoms): 482 to 1,919 s each on 16 vCPUs (Intel Xeon).", "a search for a fragment's poses among spectators with the learned potential PET-MAD (80 atoms): 861 s on 16 vCPUs (AMD EPYC).", "rev-vdW-DF2 search for a saddle and its ends in our DFT code, with the learned potential PET-MAD choosing the steps (80 atoms): 806 s on 16 vCPUs (Intel Xeon).", "r²SCAN+rVV10 single point on a slab in our DFT code, with a search for lower electronic states, 2 runs (78 to 80 atoms): 88 to 113 s each on 16 vCPUs (AMD EPYC).", "optB88-vdW single point on a slab in our DFT code, with a search for lower electronic states, 2 runs (78 to 80 atoms): 41 to 51 s each on 16 vCPUs (AMD EPYC, Intel Xeon).", "RPBE single point on a slab in our DFT code, with a search for lower electronic states, 2 runs (78 to 80 atoms): 48 to 64 s each on 16 vCPUs (AMD EPYC, Intel Xeon).", "rev-vdW-DF2 force constants of an adsorbate by finite differences in our DFT code (80 atoms): 266 s on 16 vCPUs (Intel Xeon)."]}